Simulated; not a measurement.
{"formula": "Cu2HgSnSe3S", "space_group": "Cm", "property": "point defect", "of": {"defect": "Fe on Sn's site"}, "method": {"name": "r²SCAN supercell at one k-point, searched from several starting structures in PBEsol, corrected for its size, and set against HSE06's band edges", "program": "VASP 6.6.1, with our DFT code for the band edges and the permittivity, and pydefect 0.10.1 for the correction", "known_error": "Twenty-nine levels of Ti to Cu, nearly all in tetrahedral semiconductors, were 0.2 eV from measured ones on average, but both in gaps of over 3.5 eV were 0.8 too high; formation energies were 0.5 eV off for Schottky and Frenkel pairs, nearly all in halides, and a like calculation of neutral oxygen vacancies was 0.8 eV off; those tests had no host whose gap r²SCAN closes."}, "notes": ["Charges from +2 to −4 were calculated, in a supercell of 48 atoms whose images lie 10.8 Å apart. There, at one mean-value k-point, away from Γ, VASP relaxed 34 defect structures with PBEsol, and then, with r²SCAN, the best at each charge that the defect held. A relaxation stops, often at its first step in the second functional, once it is predicted to gain under 4 meV more in the first or 8 meV in the second, and that gain is counted. One that runs out of steps may have up to 50 meV left. The size correction (after Kumagai and Oba) uses a static permittivity of 16.1 to 18.6 by axis, from our DFT code's perturbation theory with r²SCAN. That functional gives this crystal next to no gap, so the permittivity is a rough one, from a coarse k-mesh that avoids the points of high symmetry.", "Only the nearest neighbours are listed, so longer bonds may be left out.", "The remaining notes are on the crystal's structure and ground state.", "r²SCAN puts Cu's and Ag's filled d levels too high, so such a compound's gap is typically 0.6 to 1.1 eV too narrow, and can close."], "caution": "Some of these results are doubtful; see the notes after them.", "values": {"host_band_gap_eV": 0.41, "stable_charges": [0, -1], "further_charges_may_be_stable": true, "transition_levels": [{"charges": "0/-1", "above_valence_band_eV": 0.06, "below_conduction_band_eV": 0.35}], "formation_energy_with_fermi_level_at_valence_band_top_eV": {"0": 1.12, "-1": 1.18, "-2": 2.3}, "formation_energy_with_fermi_level_in_mid_gap_eV": 0.98, "growth_for_these_energies": {"favours_the_defect": "most", "chemical_potentials_from_elements_at_0_K_eV": {"Fe": -0.66, "Sn": -0.39}, "in_equilibrium_with": ["the phases into which the crystal would decompose, in its place", "solid HgSe from the Materials Project", "solid SnSe from the Materials Project", "solid Cu₃SnS₄ from Alexandria", "solid Cu₂HgSnSe₄ from the Materials Project", "solid CuFeS₂ from the Materials Project"]}, "unpaired_electrons": {"0": 4, "-1": 5}}, "structure": {"cell": {"a": 8.185, "b": 8.199, "c": 6.979, "beta": 125.59}, "sites": [["Cu", "4b", 0, 0.2354, 0], ["Hg", "2a", 0.4898, 0, 0.4815], ["Sn", "2a", 0.9987, 0, 0.4839], ["Se", "2a", 0.611, 0, 0.1987], ["Se", "4b", 0.1371, 0.2431, 0.7715], ["S", "2a", 0.0982, 0, 0.2107]], "relaxed_in": "r²SCAN", "starting_structure": "a calculated one from the Open Quantum Materials Database"}, "ground_state": {"method": "r²SCAN", "program": "our DFT code", "energy_above_hull_meV_per_atom": 11, "magnetic_order": "none"}, "notes_on_the_results": {"notes": ["Aligned by the mean electrostatic potential, HSE06's valence-band top lies 0.53 eV below r²SCAN's, and its conduction-band bottom 0.12 eV below r²SCAN's, whose gap is 0.00 eV with the supercell's settings. Since its bands meet or nearly do, r²SCAN's edges needn't be the same states as HSE06's, so whatever rests on them is rough. Spin–orbit coupling is left out, and may narrow that gap by up to a few tenths of an eV. Unless it is said below, a deep level stays put while those edges move, so its depth changes by that edge's shift.", "At a charge of 0 the hole has a wide orbital made of the band's own states, so that hole's energy is counted from the valence-band top, and moves with it from r²SCAN to HSE06.", "At a charge of −1, with five unpaired electrons and 79% of the atoms' spin on one Fe, it has 1 S at 2.29 Å and 3 Se at 2.43 Å, where Sn had 1 S at 2.47 Å and 3 Se at 2.58 Å. At a charge of 0, with four unpaired electrons and 86% of the atoms' spin on one Fe, it has 1 S at 2.29 Å and 3 Se at 2.43 Å, where Sn had 1 S at 2.47 Å and 3 Se at 2.58 Å.", "These energies put the crystal 11 meV per atom above its competing phases of other formulas, which is within the functional's error, so it is taken as level with them, which narrows the chemical potentials' range or fixes them.", "Where Fe has a partly filled d or f shell, its levels are less sure, since r²SCAN misplaces such a shell. At a charge of +2 a state with four unpaired electrons lay lowest in PBEsol, but had some of its charge in a band. So the one that was kept, with no unpaired electrons, may be an excited state, and that charge more stable than it seems.", "With the Fermi level at the valence-band top, the formation energy is 2.54 eV at a charge of +2 and 1.34 eV at +1. By these runs those charges are never stable, and in a larger cell the defect may not keep them."]}, "run_times": {"this_property": ["Our DFT code, r²SCAN single point (8 atoms, 60 k-points): 9 s on 4 vCPUs (Intel Xeon 6975P-C).", "Our DFT code, HSE06 single point with band energies, 2 runs (8 atoms, 75 k-points): 86 s (bands at 5 k-points) and 2.2 min (bands at 3 k-points) on 16 vCPUs (AMD EPYC).", "Our DFT code, HSE06 single point (8 atoms, 75 k-points): 80 s on 16 vCPUs (AMD EPYC).", "Our DFT code, r²SCAN single point with band energies (8 atoms, 100 k-points, bands at 4 k-points): 17 s on 4 vCPUs (Intel Xeon 6975P-C).", "Our DFT code, r²SCAN DFPT permittivity and Born charges with their ground state (8 atoms, 45 k-points): 6.6 min on 4 vCPUs (AMD EPYC 9R45).", "Our DFT code, r²SCAN DFPT Γ-point phonons with their ground state (8 atoms, 45 k-points): 35 min on 4 vCPUs (AMD EPYC 9R45).", "pydefect, finite-size charge corrections, 35 runs: 2 to 3 s each on 4 vCPUs, summing to 82 s.", "Its runs, timed or not, include those on the perfect crystal, and any on an element, but not those behind its hull of competing phases."]}}